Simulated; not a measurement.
{"title": "Diffusion of B through NbAl₃, as an interstitial", "series": ["B in intermetallic compounds, between the sites", "Light impurities in NbAl₃, between the sites"], "method": "Plane-wave PAW DFT in VASP 6.6.1, in a neutral periodic cell of the ideal crystal, of fixed size, with no spin–orbit coupling. The supercells have no spin, though PBEsol tested the guest's main structures for a moment. The learned potentials PET-OMat-S 1.0 and PET-MAD-S 1.6 proposed structures and shaped the optimiser's steps, and give none of the values. r²SCAN relaxed them with quicker settings: a coarse 2×2×2 k-mesh, a smearing of 0.2 eV, a cutoff of 400 eV, and softer PAW datasets, some with fewer semicore shells. Those also gave the guest's force constants, by central differences with the host held still. Its final energies are single points at 500 eV, with the recommended or harder datasets, on a 5×5×4 mesh in the coarse mesh's density (Harris's energy), extrapolated from a smearing of 0.1 eV to none. For those each structure was given any symmetry that it had within 0.1 Å, and stretched to those datasets' lattice, which was relaxed at 800 eV. r²SCAN+rVV10, PBEsol and RPBE gave single points at those structures on the coarse mesh, stretched to each one's own lattice (for r²SCAN+rVV10 only to first order, by the pressure), and take r²SCAN's correction for the mesh and its force constants. Each relaxed its own gases and elements.", "search": "Between them the potentials found 12 forms and tried 49 paths. r²SCAN's runs on those that could matter numbered 10 for single points, 1 for relaxations and 2 for searches for saddles. Each new saddle that converged was followed down to its ends. Twenty random cases were searched again, harder and from another seed but with the same potentials. They gave no path that was over 0.02 eV (1%) lower. The guest may push out a host atom that stays near, but the crystal has no other defect. In a real film, grain boundaries are often much faster than the lattice.", "definitions": "A migration barrier is the highest saddle of the lowest path found on which the guest can travel without end in those directions, over its lowest form. Directions are on the conventional cell's three axes. The diffusivity is a lone interstitial's, from harmonic transition-state theory for each hop found, summed over the crystal's network of them. It counts only the guest's own vibrations, and leaves out the host's, tunnelling, recrossing, expansion, melting and changes of phase. The theory fails where a barrier is under a few kT, and an error of 0.1 eV is 0.75 decades at 400 °C. The activation energy and D₀ are those of the tangent to ln D against 1/kT. The permeability is the interstitials' steady flux times a film's thickness, with 1 bar of each named gas on one side and no guest on the other. It assumes a dilute solution, surfaces in equilibrium with the gases, and that no compound of the guest forms, so under a reactive gas it's only a coefficient, to be scaled down to the guest's real activity. A relaxation volume is the defect's swelling of the crystal at a fixed shape: the rise in the cell's pressure times its volume, over the bulk modulus for an even scaling of the perfect crystal. A free crystal's can differ much where the crystal is anisotropic or its atoms shift under pressure, and a small one even in sign. The strain energy is roughly what the even swelling would release, and hasn't been taken off.", "known_errors": "The main method was set against measurements of B, C, N or O in compounds: 1 of its activation energies was off by 8% (0.17 eV too high). That had too few cases for a verdict. Any other quantity here is unchecked. In tests, a still finer mesh moved barriers by up to 0.04 eV (3%) in eight cases, harder datasets at 600 eV by up to 0.01 eV (1%) in six, and a self-consistent density by as much in five. The fine mesh's own correction can be 0.2 eV (about 10%), so the path that the coarse one chose may not be quite the lowest. The cell's size wasn't tested. Relaxation volumes come from the coarse mesh, and were up to 12% off for five interstitials, and probably about 20% for copper's vacancy, though one doubtful test gave 50%. A hop that seemed to lie well under the highest had only one single point, which can miss its top.", "host": {"name": "NbAl₃", "structure": "TiAl₃ type", "space_group": "I4/mmm (139)", "r²SCAN lattice constants, Å": [3.831, 3.831, 8.57], "r²SCAN bulk modulus, under a uniform stretch with no relaxation, GPa": 137, "supercell": "108 sites, about 12 Å or more from their images", "formation energy, eV per atom": {"r²SCAN": -0.48, "r²SCAN+rVV10": -0.48, "PBEsol": -0.42, "RPBE": -0.42}, "r²SCAN mean Bader charges, e": {"Nb": -0.7, "Al": 0.23}}, "traps": "In r²SCAN, the Al vacancy binds this guest by 2.16 eV. Such traps lower the effective diffusivity, but not the steady permeation by interstitials.", "values": {"migration barrier within the (0 0 1) plane, eV": {"static": {"r²SCAN": 2.33, "r²SCAN+rVV10": 2.33, "PBEsol": 2.21, "RPBE": 2.17}, "with zero-point energies": {"r²SCAN": 2.27, "r²SCAN+rVV10": 2.27, "PBEsol": 2.16, "RPBE": 2.11}}, "migration barrier in all three dimensions, eV": {"static": {"r²SCAN": 2.43, "r²SCAN+rVV10": 2.44, "PBEsol": 2.38, "RPBE": 2.26}, "with zero-point energies": {"r²SCAN": 2.38, "r²SCAN+rVV10": 2.39, "PBEsol": 2.33, "RPBE": 2.22}}, "agreement": "r²SCAN, r²SCAN+rVV10, PBEsol and RPBE put the lowest static barrier from 2.17 to 2.33 eV, a spread of 7% of r²SCAN's value.", "diffusivity in the fastest direction": {"direction, in r²SCAN at 400 °C": "All lie within 0.2 decades.", "log₁₀ D, with D in m²/s": {"100 °C": {"r²SCAN": -36.9, "r²SCAN+rVV10": -36.9, "PBEsol": -35.4, "RPBE": -34.8}, "400 °C": {"r²SCAN": -23.0, "r²SCAN+rVV10": -23.0, "PBEsol": -22.2, "RPBE": -21.7}, "800 °C": {"r²SCAN": -16.2, "r²SCAN+rVV10": -16.3, "PBEsol": -16.0, "RPBE": -15.5}}, "activation energy at 400 °C, eV": {"r²SCAN": 2.41, "r²SCAN+rVV10": 2.32, "PBEsol": 2.21, "RPBE": 2.24}, "log₁₀ D₀ at 400 °C, with D₀ in m²/s": {"r²SCAN": -4.9, "r²SCAN+rVV10": -5.6, "PBEsol": -5.6, "RPBE": -4.9}}, "diffusivity in the slowest direction": {"direction, in r²SCAN at 400 °C": "All lie within 0.2 decades.", "log₁₀ D, with D in m²/s": {"100 °C": {"r²SCAN": -37.5, "r²SCAN+rVV10": -37.5, "PBEsol": -36.7, "RPBE": -35.2}, "400 °C": {"r²SCAN": -23.0, "r²SCAN+rVV10": -23.0, "PBEsol": -22.5, "RPBE": -21.8}, "800 °C": {"r²SCAN": -16.5, "r²SCAN+rVV10": -16.5, "PBEsol": -16.0, "RPBE": -15.7}}, "activation energy at 400 °C, eV": {"r²SCAN": 2.33, "r²SCAN+rVV10": 2.41, "PBEsol": 2.36, "RPBE": 2.17}, "log₁₀ D₀ at 400 °C, with D₀ in m²/s": {"r²SCAN": -5.6, "r²SCAN+rVV10": -4.9, "PBEsol": -4.9, "RPBE": -5.6}}, "log₁₀ of the permeability in the fastest direction, in atoms m⁻¹ s⁻¹": {"under B₂H₆ and H₂": {"100 °C": {"r²SCAN": -25.1, "r²SCAN+rVV10": -24.1, "PBEsol": -21.4, "RPBE": -21.1}, "400 °C": {"r²SCAN": -1.5, "r²SCAN+rVV10": -1.0, "PBEsol": 0.5, "RPBE": 0.8}, "800 °C": {"r²SCAN": 9.8, "r²SCAN+rVV10": 10.1, "PBEsol": 10.8, "RPBE": 11.2}}}}, "the lowest form, in r²SCAN": {"form": "The guest lies 1.92 Å from the nearest site, which is one of Nb.", "guest's nearest atoms' distances, Å": {"Al": [2.03, 2.03, 2.18, 2.18], "Nb": [2.09, 2.09]}, "guest's Bader charge, e": -2.99, "guest's Bader volume, Å³": 17.7, "quanta of the guest's vibrations, meV": [69, 96, 97], "relaxation volume, Å³": 11.4, "strain energy of the fixed cell, eV": 0.03, "atoms around the guest (x y z from it, Å)": "Al 0.00 2.03 0.00; Al 0.00 -2.03 0.00; Nb 2.09 0.00 0.00; Nb -2.09 0.00 0.00; Al 0.00 0.00 -2.18; Al 0.00 0.00 2.18; Al 1.97 1.93 -2.15; Al 1.97 -1.93 -2.15; Al -1.97 1.93 -2.15; Al -1.97 -1.93 -2.15; Al -1.97 1.93 2.15; Al -1.97 -1.93 2.15; Al 1.97 1.93 2.15; Al 1.97 -1.93 2.15"}, "the highest saddle for travel within the (0 0 1) plane, in r²SCAN": {"on a hop in which": "the guest moves 2.38 Å", "form": "The guest lies 1.43 Å from the nearest site, which is one of Al.", "guest's nearest atoms' distances, Å": {"Al": [1.94, 2.02, 2.49, 2.49], "Nb": [2.19, 2.19]}, "guest's Bader charge, e": -2.39, "guest's Bader volume, Å³": 16.5, "quanta of the guest's vibrations across the path, meV": [55, 98], "relaxation volume, Å³": 12.2, "strain energy of the fixed cell, eV": 0.04, "atoms around the guest (x y z from it, Å)": "Al 0.00 0.92 1.70; Al 0.00 -1.38 -1.48; Nb 1.87 0.67 -0.92; Nb -1.87 0.67 -0.92; Al 1.82 -1.18 1.22; Al -1.82 -1.18 1.22; Al 0.00 2.63 -0.89; Al 0.00 0.74 -3.16; Al 0.00 -3.15 1.22"}, "the highest saddle for travel in all three dimensions, in r²SCAN": {"on a hop in which": "the guest moves 2.87 Å", "form": "The guest lies 1.27 Å from the nearest site, which is one of Al.", "guest's nearest atoms' distances, Å": {"Al": [1.93, 2.22, 2.22], "Nb": [2.0]}, "guest's Bader charge, e": -2.35, "guest's Bader volume, Å³": 17.1, "quanta of the guest's vibrations across the path, meV": [56, 112], "relaxation volume, Å³": 13.6, "strain energy of the fixed cell, eV": 0.05, "atoms around the guest (x y z from it, Å)": "Al 1.61 0.00 -1.07; Nb -1.03 0.00 1.71; Al -0.83 1.95 -0.68; Al -0.83 -1.95 -0.68; Al 1.01 1.88 1.45; Al 1.01 -1.88 1.45; Al -2.76 0.00 -0.65; Al -0.78 0.00 -2.78; Nb 2.95 0.00 1.44"}, "path": {"about": "These hops can be repeated without end, with any steps between forms that differ by under 0.35 Å, which are taken to have no barrier and aren't listed. Energies here are r²SCAN's with the quicker settings, which can be 0.1 eV or more off, over form A, which is the lowest. A form with no energy wasn't fully relaxed in DFT, and its shape may be a learned potential's.", "forms": {"A": {"energy, eV": 0.0, "form": "The guest lies 1.92 Å from the nearest site, which is one of Nb.", "guest's nearest atoms' distances, Å": {"Al": [2.03, 2.03, 2.18, 2.18], "Nb": [2.09, 2.09]}}, "B": {"energy, eV": null, "form": "The guest lies 1.41 Å from the nearest site, which is one of Al. Site with no atom of its own within 0.7 Å: Al (1.4 Å from the guest). An atom of Al (2.1 Å from the guest) lies off the sites, or shares one.", "guest's nearest atoms' distances, Å": {"Al": [2.12, 2.18, 2.18, 2.18, 2.18]}}}, "hops": [{"from": "A", "to": "B", "in which": "the guest moves 2.38 Å", "top, eV": 2.35}, {"from": "B", "to": "A", "in which": "the guest moves 2.38 Å", "top, eV": 2.35}]}, "run_times": ["a perfect crystal, relaxed in r²SCAN in VASP, 5 runs (1 to 12 atoms): 50 to 892 s each on 32 vCPUs (AMD EPYC, Intel Xeon).", "a perfect crystal, relaxed in PBEsol in VASP, 4 runs (1 to 12 atoms): 27 to 309 s each on 32 vCPUs (AMD EPYC, Intel Xeon).", "a perfect crystal, relaxed in RPBE in VASP, 4 runs (1 to 12 atoms): 27 to 471 s each on 32 vCPUs (AMD EPYC, Intel Xeon).", "a perfect crystal, relaxed in r²SCAN+rVV10 in VASP, 4 runs (1 to 12 atoms): 52 to 593 s each on 32 vCPUs (AMD EPYC, Intel Xeon).", "a reference gas, relaxed in r²SCAN in VASP, with its vibrations, 2 runs (2 to 8 atoms): 197 to 926 s each on 16 vCPUs (AMD EPYC).", "a reference gas, relaxed in PBEsol in VASP, with its vibrations, 2 runs (2 to 8 atoms): 195 to 347 s each on 16 vCPUs (AMD EPYC).", "a reference gas, relaxed in RPBE in VASP, with its vibrations, 2 runs (2 to 8 atoms): 90 to 338 s each on 16 vCPUs (AMD EPYC).", "a reference gas, relaxed in r²SCAN+rVV10 in VASP, with its vibrations, 2 runs (2 to 8 atoms): 550 to 2,376 s each on 16 vCPUs (AMD EPYC).", "single points in r²SCAN and r²SCAN+rVV10 in VASP, with Bader charges by critic2, and r²SCAN's levels on the fine mesh, 4 runs (108 to 109 atoms): 2,622 to 5,304 s each on 32 vCPUs (AMD EPYC).", "a PBEsol single point in VASP, on the coarse mesh, 4 runs (108 to 109 atoms): 289 to 415 s each on 16 vCPUs (AMD EPYC, Intel Xeon).", "a RPBE single point in VASP, on the coarse mesh, 4 runs (108 to 109 atoms): 456 to 570 s each on 16 vCPUs (AMD EPYC).", "a search for forms and paths with the learned potential PET-OMat-S 1.0, which only proposes structures (109 atoms): 277 s on 8 vCPUs (Intel Xeon).", "a search for forms and paths with the learned potential PET-MAD-S 1.6, which only proposes structures (109 atoms): 653 s on 8 vCPUs (AMD EPYC).", "the choice of the next runs, with any further paths from the learned potential PET-OMat-S 1.0, 5 runs: 2 to 187 s each on 4 vCPUs (AMD EPYC, Intel Xeon).", "a r²SCAN single point in VASP, to screen a proposed structure, 10 runs (109 atoms): 533 to 1,718 s each on 16 vCPUs (AMD EPYC, Intel Xeon).", "a r²SCAN relaxation in VASP, with the guest's force constants (109 atoms): 1,554 s on 32 vCPUs (Intel Xeon).", "a r²SCAN search for a saddle in VASP, with the guest's force constants and a descent to its ends, 2 runs (109 atoms): 6,767 to 6,941 s each on 32 vCPUs (AMD EPYC, Intel Xeon).", "PBEsol single points in VASP, with and without spin, 2 runs (109 atoms): 953 to 1,105 s each on 16 vCPUs (AMD EPYC)."]}